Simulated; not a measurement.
{"material": "amorphous Ti₀.₈B₀.₂O₁.₃₈N₀.₃₅ on GaN", "family": "amorphous insulators on GaN and silicon carbide", "design": {"channel": "GaN", "host": "Ti", "guest": "B", "share": 0.2, "nitrogen": 0.2}, "what": "one periodic stack of amorphous Ti₀.₈B₀.₂O₁.₃₈N₀.₃₅ and GaN(0001), with two interfaces", "formula": "Ga120Ti36B9H18N137O69", "method": "Quenched from the melt with the learned potential PET-MAD, and partly relaxed in r²SCAN with the channel's inner planes held. The barriers use this stack's line-up, HSE06 edges for the channel, and dielectric-dependent PBE0 edges for the vibrating glass. The channel is two mirrored halves, whose backs are capped with hydrogen and face each other across a gap.", "check_against_measurements": {"summary": "Barriers for holes were compared with 18 photoemission values from three groups, mostly of simple oxides on GaN. A change of insulator within one group's values was 0.63 eV off, against 1.03 eV for predicting no change, but among the metal oxides alone it was hardly better than predicting no change. Barriers for electrons failed the same check (1.6 eV off, no better than no change), and oxynitrides, the interface's own dipole and the other properties are unchecked.", "properties": {"barrier for holes": {"bar": "missed, with an error in a change of 0.63 eV, where 0.5 was allowed and predicting no change gives 1.03", "least_change_taken_as_resolved": "0.65 eV"}}, "failed": {"barrier for electrons": "an error in a change of 1.63 eV, against a bar of 0.50 and 1.60 for predicting no change"}}, "known_limit": "Against 12 measured cases on GaN and SiC, ten of this method's conduction edges were within about 0.8 eV, as often high as low. MgO's was about 3 eV too low, and that of an oxide of Al and Ti 1.5 eV too high. So a change in the barrier for electrons between insulators was no better than predicting none.", "caveats": ["By our own rule, a cell is partly crystallised if its cations' strongest Bragg peak is over half a perfect crystal's. Glassy ones have 0.15 to 0.4 of it, and some lie between.", "The hybrid's gaps of these glasses can miss those of real films by about 2 eV either way. Silica's is 9.9 eV against a measured 8.9 (Afanas'ev and Stesmans, 2000), and MgO's barriers on GaN are 2.3 eV for holes and 0.1 for electrons, against a measured 1.2 and 2.8 (Supardan and colleagues, 2019)."], "against_photoemission": "This very pair wasn't compared. In the check's TiO₂ on GaN, the insulator's conduction edge over the channel's valence edge is 0.53 eV above one group's measured value, and the barrier for holes is 0.34 eV above one group's measured value. Nitrogen moves the valence edge, and this design may miss by another amount.", "quench_ps": 13.8, "partly_crystallised": false, "strongest_bragg_peak_of_the_cations": 0.217, "barriers_ev": {"electrons": 0.859, "holes": -0.039}, "r2scan_gap_at_one_k_point_ev": 1.866, "largest_force_left_ev_angstrom": 0.381, "structure_from_learned_potential": {"lattice_angstrom": [[9.567, 5.524, 0.0], [-9.567, 5.524, 0.0], [0.0, 0.0, 46.116]], "sites_fractional": [["Ga", 0.9954, 0.499, 0.6097], ["Ga", 0.17, 0.8381, 0.6082], ["Ga", 0.0036, 0.0027, 0.6083], ["Ga", 0.1641, 0.3358, 0.6072], ["Ga", 0.3345, 0.6692, 0.6083], ["Ga", 0.3358, 0.1711, 0.6043], ["Ga", 0.5008, 0.5063, 0.6047], ["Ga", 0.6667, 0.8347, 0.6075], ["Ga", 0.4985, 0.002, 0.6084], ["Ga", 0.6641, 0.3367, 0.6083], ["Ga", 0.8356, 0.6671, 0.6095], ["Ga", 0.8309, 0.1679, 0.6084], ["N", 0.164, 0.6669, 0.5959], ["N", 0.3353, 0.002, 0.5932], ["N", 0.1671, 0.1709, 0.5938], ["N", 0.3285, 0.5021, 0.5935], ["N", 0.4996, 0.8352, 0.5944], ["N", 0.5008, 0.3394, 0.5929], ["N", 0.6736, 0.673, 0.5942], ["N", 0.8362, 0.0032, 0.5952], ["N", 0.665, 0.1687, 0.5952], ["N", 0.8319, 0.5004, 0.5946], ["N", 0.0015, 0.8343, 0.595], ["N", 0.9953, 0.3338, 0.5944], ["Ga", 0.1659, 0.6662, 0.5527], ["Ga", 0.3337, 0.9994, 0.5513], ["Ga", 0.1661, 0.1672, 0.5515], ["Ga", 0.3319, 0.5003, 0.5515], ["Ga", 0.4998, 0.8335, 0.552], ["Ga", 0.5008, 0.3343, 0.551], ["Ga", 0.6689, 0.6682, 0.5518], ["Ga", 0.8341, 0.0007, 0.5523], ["Ga", 0.6665, 0.167, 0.5523], ["Ga", 0.8335, 0.5002, 0.5524], ["Ga", 0.9999, 0.833, 0.5524], ["Ga", 0.9991, 0.3336, 0.5521], ["N", 0.0, 0.5, 0.5382], ["N", 0.1667, 0.8333, 0.5382], ["N", 0.0, 0.0, 0.5382], ["N", 0.1667, 0.3333, 0.5382], ["N", 0.3333, 0.6667, 0.5382], ["N", 0.3333, 0.1667, 0.5382], ["N", 0.5, 0.5, 0.5382], ["N", 0.6667, 0.8333, 0.5382], ["N", 0.5, 0.0, 0.5382], ["N", 0.6667, 0.3333, 0.5382], ["N", 0.8333, 0.6667, 0.5382], ["N", 0.8333, 0.1667, 0.5382], ["Ga", 0.0, 0.5, 0.4958], ["Ga", 0.1667, 0.8333, 0.4958], ["Ga", 0.0, 0.0, 0.4958], ["Ga", 0.1667, 0.3333, 0.4958], ["Ga", 0.3333, 0.6667, 0.4958], ["Ga", 0.3333, 0.1667, 0.4958], ["Ga", 0.5, 0.5, 0.4958], ["Ga", 0.6667, 0.8333, 0.4958], ["Ga", 0.5, 0.0, 0.4958], ["Ga", 0.6667, 0.3333, 0.4958], ["Ga", 0.8333, 0.6667, 0.4958], ["Ga", 0.8333, 0.1667, 0.4958], ["N", 0.1667, 0.6667, 0.4819], ["N", 0.3333, 1.0, 0.4819], ["N", 0.1667, 0.1667, 0.4819], ["N", 0.3333, 0.5, 0.4819], ["N", 0.5, 0.8333, 0.4819], ["N", 0.5, 0.3333, 0.4819], ["N", 0.6667, 0.6667, 0.4819], ["N", 0.8333, 1.0, 0.4819], ["N", 0.6667, 0.1667, 0.4819], ["N", 0.8333, 0.5, 0.4819], ["N", 0.0, 0.8333, 0.4819], ["N", 1.0, 0.3333, 0.4819], ["Ga", 0.1667, 0.6667, 0.4395], ["Ga", 0.3333, 1.0, 0.4395], ["Ga", 0.1667, 0.1667, 0.4395], ["Ga", 0.3333, 0.5, 0.4395], ["Ga", 0.5, 0.8333, 0.4395], ["Ga", 0.5, 0.3333, 0.4395], ["Ga", 0.6667, 0.6667, 0.4395], ["Ga", 0.8333, 1.0, 0.4395], ["Ga", 0.6667, 0.1667, 0.4395], ["Ga", 0.8333, 0.5, 0.4395], ["Ga", 0.0, 0.8333, 0.4395], ["Ga", 1.0, 0.3333, 0.4395], ["N", 0.0, 0.5, 0.4256], ["N", 0.1667, 0.8333, 0.4256], ["N", 0.0, 0.0, 0.4256], ["N", 0.1667, 0.3333, 0.4256], ["N", 0.3333, 0.6667, 0.4256], ["N", 0.3333, 0.1667, 0.4256], ["N", 0.5, 0.5, 0.4256], ["N", 0.6667, 0.8333, 0.4256], ["N", 0.5, 0.0, 0.4256], ["N", 0.6667, 0.3333, 0.4256], ["N", 0.8333, 0.6667, 0.4256], ["N", 0.8333, 0.1667, 0.4256], ["Ga", 0.0, 0.5, 0.3831], ["Ga", 0.1667, 0.8333, 0.3831], ["Ga", 0.0, 0.0, 0.3831], ["Ga", 0.1667, 0.3333, 0.3831], ["Ga", 0.3333, 0.6667, 0.3831], ["Ga", 0.3333, 0.1667, 0.3831], ["Ga", 0.5, 0.5, 0.3831], ["Ga", 0.6667, 0.8333, 0.3831], ["Ga", 0.5, 0.0, 0.3831], ["Ga", 0.6667, 0.3333, 0.3831], ["Ga", 0.8333, 0.6667, 0.3831], ["Ga", 0.8333, 0.1667, 0.3831], ["N", 0.1667, 0.6667, 0.3693], ["N", 0.3333, 1.0, 0.3693], ["N", 0.1667, 0.1667, 0.3693], ["N", 0.3333, 0.5, 0.3693], ["N", 0.5, 0.8333, 0.3693], ["N", 0.5, 0.3333, 0.3693], ["N", 0.6667, 0.6667, 0.3693], ["N", 0.8333, 1.0, 0.3693], ["N", 0.6667, 0.1667, 0.3693], ["N", 0.8333, 0.5, 0.3693], ["N", 0.0, 0.8333, 0.3693], ["N", 1.0, 0.3333, 0.3693], ["H", 0.3333, 1.0, 0.3471], ["H", 0.1667, 0.1667, 0.3471], ["H", 0.3333, 0.5, 0.3471], ["H", 0.5, 0.8333, 0.3471], ["H", 0.6667, 0.6667, 0.3471], ["H", 0.6667, 0.1667, 0.3471], ["H", 0.8333, 0.5, 0.3471], ["H", 0.0, 0.8333, 0.3471], ["H", 1.0, 0.3333, 0.3471], ["Ga", 0.9978, 0.4969, 0.9989], ["Ga", 0.1579, 0.828, 0.9994], ["Ga", 0.0029, 0.0019, 0.0016], ["Ga", 0.1623, 0.331, 0.0011], ["Ga", 0.3273, 0.6609, 0.999], ["Ga", 0.3312, 0.1672, 0.0013], ["Ga", 0.5015, 0.4985, 0.0002], ["Ga", 0.6558, 0.8278, 0.9979], ["Ga", 0.4942, 0.9942, 0.9974], ["Ga", 0.6625, 0.3291, 0.0014], ["Ga", 0.8297, 0.6724, 0.0021], ["Ga", 0.8256, 0.1635, 0.9993], ["N", 0.1616, 0.663, 0.0135], ["N", 0.328, 0.9955, 0.0121], ["N", 0.1648, 0.1668, 0.0163], ["N", 0.3328, 0.4973, 0.0136], ["N", 0.493, 0.8297, 0.0137], ["N", 0.499, 0.3312, 0.0155], ["N", 0.6631, 0.6682, 0.0146], ["N", 0.8287, 0.9957, 0.0117], ["N", 0.6606, 0.1606, 0.014], ["N", 0.8316, 0.5015, 0.012], ["N", 0.9988, 0.8355, 0.0154], ["N", 0.9931, 0.3298, 0.0138], ["Ga", 0.1664, 0.6663, 0.0559], ["Ga", 0.3331, 0.9992, 0.0555], ["Ga", 0.1668, 0.1669, 0.0574], ["Ga", 0.3337, 0.5, 0.056], ["Ga", 0.4993, 0.833, 0.0557], ["Ga", 0.4997, 0.3333, 0.0569], ["Ga", 0.6659, 0.6673, 0.0565], ["Ga", 0.8323, 0.9991, 0.0554], ["Ga", 0.6656, 0.165, 0.0562], ["Ga", 0.8336, 0.5002, 0.0559], ["Ga", 0.0008, 0.8343, 0.0571], ["Ga", 0.999, 0.3327, 0.0562], ["N", 0.0, 0.5, 0.0702], ["N", 0.1667, 0.8333, 0.0702], ["N", 0.0, 0.0, 0.0702], ["N", 0.1667, 0.3333, 0.0702], ["N", 0.3333, 0.6667, 0.0702], ["N", 0.3333, 0.1667, 0.0702], ["N", 0.5, 0.5, 0.0702], ["N", 0.6667, 0.8333, 0.0702], ["N", 0.5, 0.0, 0.0702], ["N", 0.6667, 0.3333, 0.0702], ["N", 0.8333, 0.6667, 0.0702], ["N", 0.8333, 0.1667, 0.0702], ["Ga", 0.0, 0.5, 0.1126], ["Ga", 0.1667, 0.8333, 0.1126], ["Ga", 0.0, 0.0, 0.1126], ["Ga", 0.1667, 0.3333, 0.1126], ["Ga", 0.3333, 0.6667, 0.1126], ["Ga", 0.3333, 0.1667, 0.1126], ["Ga", 0.5, 0.5, 0.1126], ["Ga", 0.6667, 0.8333, 0.1126], ["Ga", 0.5, 0.0, 0.1126], ["Ga", 0.6667, 0.3333, 0.1126], ["Ga", 0.8333, 0.6667, 0.1126], ["Ga", 0.8333, 0.1667, 0.1126], ["N", 0.1667, 0.6667, 0.1265], ["N", 0.3333, 1.0, 0.1265], ["N", 0.1667, 0.1667, 0.1265], ["N", 0.3333, 0.5, 0.1265], ["N", 0.5, 0.8333, 0.1265], ["N", 0.5, 0.3333, 0.1265], ["N", 0.6667, 0.6667, 0.1265], ["N", 0.8333, 1.0, 0.1265], ["N", 0.6667, 0.1667, 0.1265], ["N", 0.8333, 0.5, 0.1265], ["N", 0.0, 0.8333, 0.1265], ["N", 1.0, 0.3333, 0.1265], ["Ga", 0.1667, 0.6667, 0.169], ["Ga", 0.3333, 1.0, 0.169], ["Ga", 0.1667, 0.1667, 0.169], ["Ga", 0.3333, 0.5, 0.169], ["Ga", 0.5, 0.8333, 0.169], ["Ga", 0.5, 0.3333, 0.169], ["Ga", 0.6667, 0.6667, 0.169], ["Ga", 0.8333, 1.0, 0.169], ["Ga", 0.6667, 0.1667, 0.169], ["Ga", 0.8333, 0.5, 0.169], ["Ga", 0.0, 0.8333, 0.169], ["Ga", 1.0, 0.3333, 0.169], ["N", 0.0, 0.5, 0.1828], ["N", 0.1667, 0.8333, 0.1828], ["N", 0.0, 0.0, 0.1828], ["N", 0.1667, 0.3333, 0.1828], ["N", 0.3333, 0.6667, 0.1828], ["N", 0.3333, 0.1667, 0.1828], ["N", 0.5, 0.5, 0.1828], ["N", 0.6667, 0.8333, 0.1828], ["N", 0.5, 0.0, 0.1828], ["N", 0.6667, 0.3333, 0.1828], ["N", 0.8333, 0.6667, 0.1828], ["N", 0.8333, 0.1667, 0.1828], ["Ga", 0.0, 0.5, 0.2253], ["Ga", 0.1667, 0.8333, 0.2253], ["Ga", 0.0, 0.0, 0.2253], ["Ga", 0.1667, 0.3333, 0.2253], ["Ga", 0.3333, 0.6667, 0.2253], ["Ga", 0.3333, 0.1667, 0.2253], ["Ga", 0.5, 0.5, 0.2253], ["Ga", 0.6667, 0.8333, 0.2253], ["Ga", 0.5, 0.0, 0.2253], ["Ga", 0.6667, 0.3333, 0.2253], ["Ga", 0.8333, 0.6667, 0.2253], ["Ga", 0.8333, 0.1667, 0.2253], ["N", 0.1667, 0.6667, 0.2392], ["N", 0.3333, 1.0, 0.2392], ["N", 0.1667, 0.1667, 0.2392], ["N", 0.3333, 0.5, 0.2392], ["N", 0.5, 0.8333, 0.2392], ["N", 0.5, 0.3333, 0.2392], ["N", 0.6667, 0.6667, 0.2392], ["N", 0.8333, 1.0, 0.2392], ["N", 0.6667, 0.1667, 0.2392], ["N", 0.8333, 0.5, 0.2392], ["N", 0.0, 0.8333, 0.2392], ["N", 1.0, 0.3333, 0.2392], ["H", 0.3333, 1.0, 0.2613], ["H", 0.1667, 0.1667, 0.2613], ["H", 0.3333, 0.5, 0.2613], ["H", 0.5, 0.8333, 0.2613], ["H", 0.6667, 0.6667, 0.2613], ["H", 0.6667, 0.1667, 0.2613], ["H", 0.8333, 0.5, 0.2613], ["H", 0.0, 0.8333, 0.2613], ["H", 1.0, 0.3333, 0.2613], ["B", 0.9732, 0.735, 0.9492], ["O", 0.3662, 0.564, 0.6822], ["Ti", 0.459, 0.7972, 0.9394], ["O", 0.3316, 0.258, 0.8567], ["B", 0.5284, 0.7009, 0.8039], ["O", 0.6491, 0.6502, 0.9029], ["O", 0.4977, 0.1894, 0.9162], ["O", 0.2128, 0.8834, 0.648], ["N", 0.5952, 0.9616, 0.7619], ["O", 0.3393, 0.3057, 0.7417], ["O", 0.0314, 0.4187, 0.7011], ["Ti", 0.7528, 0.1466, 0.773], ["O", 0.4184, 0.7185, 0.7971], ["Ti", 0.4885, 0.9098, 0.799], ["N", 0.0573, 0.5903, 0.8167], ["O", 0.6648, 0.8711, 0.6471], ["O", 0.2958, 0.1169, 0.8105], ["Ti", 0.7361, 0.7657, 0.9345], ["Ti", 0.6888, 0.4316, 0.8375], ["O", 0.1096, 0.5451, 0.9062], ["O", 0.9305, 0.6568, 0.9242], ["Ti", 0.4718, 0.166, 0.7939], ["O", 0.7726, 0.4514, 0.7019], ["N", 0.0043, 0.2452, 0.9093], ["Ti", 0.0332, 0.2203, 0.8718], ["N", 0.3183, 0.2091, 0.9614], ["B", 0.139, 0.7195, 0.834], ["O", 0.7922, 0.4717, 0.7665], ["O", 0.5439, 0.3572, 0.8079], ["O", 0.8042, 0.1521, 0.9581], ["N", 0.2741, 0.475, 0.7379], ["O", 0.3044, 0.4947, 0.9079], ["O", 0.9388, 0.2909, 0.797], ["N", 0.615, 0.7914, 0.9569], ["O", 0.7954, 0.5861, 0.8129], ["O", 0.4934, 0.5653, 0.6409], ["N", 0.2565, 0.9539, 0.701], ["O", 0.5179, 0.9166, 0.6979], ["O", 0.9964, 0.1593, 0.6919], ["B", 0.3184, 0.6491, 0.6741], ["O", 0.7747, 0.9742, 0.7034], ["N", 0.1313, 0.8471, 0.8277], ["O", 0.2629, 0.6949, 0.6959], ["O", 0.2034, 0.0205, 0.7503], ["Ti", 0.7503, 0.2232, 0.8753], ["O", 0.5194, 0.5705, 0.8005], ["N", 0.8742, 0.1952, 0.8534], ["O", 0.4867, 0.4022, 0.9077], ["O", 0.6325, 0.2902, 0.9618], ["Ti", 0.6762, 0.5581, 0.7813], ["O", 0.6245, 0.1414, 0.8013], ["O", 0.6338, 0.3442, 0.6472], ["O", 0.0718, 0.5591, 0.7556], ["Ti", 0.3396, 0.8826, 0.676], ["O", 0.6523, 0.8178, 0.8121], ["O", 0.4121, 0.7786, 0.8987], ["N", 0.5049, 0.4616, 0.6875], ["O", 0.359, 0.9535, 0.7884], ["Ti", 0.3841, 0.8887, 0.87], ["O", 0.5962, 0.479, 0.7444], ["O", 0.9806, 0.9482, 0.71], ["Ti", 0.039, 0.1825, 0.7898], ["O", 0.2202, 0.3253, 0.8106], ["Ti", 0.6841, 0.3534, 0.7335], ["Ti", 0.0752, 0.862, 0.7247], ["B", 0.2323, 0.3345, 0.7449], ["B", 0.4573, 0.5289, 0.6682], ["O", 0.1045, 0.2322, 0.7538], ["O", 0.3818, 0.5472, 0.8507], ["O", 0.3291, 0.7104, 0.6482], ["Ti", 0.6262, 0.1387, 0.9359], ["Ti", 0.4674, 0.2497, 0.8802], ["N", 0.0242, 0.004, 0.803], ["Ti", 0.3833, 0.4108, 0.8288], ["Ti", 0.2715, 0.5819, 0.876], ["O", 0.8425, 0.4135, 0.851], ["O", 0.1188, 0.4144, 0.8573], ["O", 0.3241, 0.0305, 0.8729], ["O", 0.0444, 0.0111, 0.6473], ["O", 0.1389, 0.3431, 0.6469], ["O", 0.0123, 0.7055, 0.7026], ["N", 0.5003, 0.977, 0.9557], ["Ti", 0.9794, 0.3949, 0.8315], ["Ti", 0.9026, 0.5663, 0.6752], ["O", 0.761, 0.243, 0.7403], ["N", 0.8533, 0.0476, 0.7741], ["Ti", 0.9968, 0.3009, 0.6701], ["B", 0.1818, 0.1926, 0.9593], ["Ti", 0.1893, 0.4752, 0.9368], ["O", 0.4965, 0.2045, 0.7563], ["O", 0.6448, 0.0719, 0.9002], ["Ti", 0.1983, 0.0454, 0.8476], ["O", 0.8546, 0.6524, 0.6493], ["N", 0.2326, 0.7225, 0.8567], ["Ti", 0.8281, 0.8921, 0.793], ["O", 0.2822, 0.192, 0.6929], ["O", 0.9982, 0.4708, 0.9584], ["Ti", 0.4648, 0.5082, 0.725], ["O", 0.0393, 0.7783, 0.7651], ["O", 0.0681, 0.0708, 0.8648], ["N", 0.3099, 0.6422, 0.9579], ["N", 0.1456, 0.3023, 0.9593], ["Ti", 0.3449, 0.1425, 0.7266], ["O", 0.5581, 0.4963, 0.9625], ["O", 0.85, 0.9435, 0.9234], ["O", 0.0999, 0.7873, 0.961], ["Ti", 0.974, 0.5998, 0.7813], ["Ti", 0.1615, 0.5426, 0.7251], ["Ti", 0.4929, 0.3266, 0.9451], ["Ti", 0.1522, 0.9387, 0.7922], ["Ti", 0.6113, 0.883, 0.7287], ["O", 0.5048, 0.0038, 0.6497], ["Ti", 0.9462, 0.4984, 0.9227], ["O", 0.8184, 0.166, 0.6508], ["O", 0.5938, 0.2314, 0.8574], ["O", 0.9709, 0.4752, 0.6502], ["Ti", 0.9409, 0.1257, 0.939], ["Ti", 0.6631, 0.9986, 0.6679], ["O", 0.0589, 0.0583, 0.9615], ["B", 0.9209, 0.0286, 0.7024], ["O", 0.349, 0.1703, 0.6444], ["O", 0.5459, 0.6995, 0.7306], ["O", 0.7951, 0.3405, 0.9084], ["O", 0.7708, 0.7377, 0.7693], ["B", 0.5803, 0.5206, 0.8917], ["O", 0.527, 0.2206, 0.7046], ["O", 0.8601, 0.7409, 0.9627], ["N", 0.5968, 0.474, 0.8636], ["Ti", 0.1945, 0.0417, 0.667], ["O", 0.4976, 0.9358, 0.84], ["Ti", 0.4941, 0.2973, 0.6725]]}, "structure_after_r2scan": {"lattice_angstrom": [[9.567, 5.524, 0.0], [-9.567, 5.524, 0.0], [0.0, 0.0, 46.116]], "sites_fractional": [["Ga", 0.0004, 0.5, 0.6099], ["Ga", 0.175, 0.8401, 0.6093], ["Ga", 0.0112, 0.0052, 0.6091], ["Ga", 0.1713, 0.3383, 0.6078], ["Ga", 0.3378, 0.6725, 0.607], ["Ga", 0.3423, 0.1721, 0.6052], ["Ga", 0.5021, 0.5016, 0.6058], ["Ga", 0.6723, 0.838, 0.6072], ["Ga", 0.5041, 0.0038, 0.6085], ["Ga", 0.6694, 0.3372, 0.6086], ["Ga", 0.8402, 0.667, 0.6104], ["Ga", 0.8375, 0.1702, 0.609], ["N", 0.1673, 0.6688, 0.5956], ["N", 0.3396, 0.0024, 0.5933], ["N", 0.1741, 0.1737, 0.594], ["N", 0.3361, 0.5058, 0.594], ["N", 0.5053, 0.838, 0.5939], ["N", 0.5063, 0.3384, 0.5925], ["N", 0.6738, 0.6706, 0.5957], ["N", 0.8427, 0.0054, 0.5953], ["N", 0.6711, 0.1696, 0.5951], ["N", 0.8369, 0.5016, 0.5946], ["N", 0.0055, 0.8353, 0.5955], ["N", 0.0017, 0.3354, 0.5946], ["Ga", 0.1658, 0.6667, 0.5527], ["Ga", 0.3341, 0.9995, 0.5516], ["Ga", 0.1672, 0.1676, 0.5519], ["Ga", 0.333, 0.5005, 0.5518], ["Ga", 0.5007, 0.8344, 0.5518], ["Ga", 0.5013, 0.3338, 0.5512], ["Ga", 0.669, 0.6677, 0.5525], ["Ga", 0.8354, 0.0015, 0.5525], ["Ga", 0.6672, 0.1673, 0.5526], ["Ga", 0.8339, 0.5003, 0.5526], ["Ga", 0.0006, 0.8332, 0.5529], ["Ga", 0.9997, 0.3338, 0.5524], ["N", 0.0, 0.5, 0.5382], ["N", 0.1667, 0.8333, 0.5382], ["N", 0.0, 0.0, 0.5382], ["N", 0.1667, 0.3333, 0.5382], ["N", 0.3333, 0.6667, 0.5382], ["N", 0.3333, 0.1667, 0.5382], ["N", 0.5, 0.5, 0.5382], ["N", 0.6667, 0.8333, 0.5382], ["N", 0.5, 0.0, 0.5382], ["N", 0.6667, 0.3333, 0.5382], ["N", 0.8333, 0.6667, 0.5382], ["N", 0.8333, 0.1667, 0.5382], ["Ga", 0.0, 0.5, 0.4958], ["Ga", 0.1667, 0.8333, 0.4958], ["Ga", 0.0, 0.0, 0.4958], ["Ga", 0.1667, 0.3333, 0.4958], ["Ga", 0.3333, 0.6667, 0.4958], ["Ga", 0.3333, 0.1667, 0.4958], ["Ga", 0.5, 0.5, 0.4958], ["Ga", 0.6667, 0.8333, 0.4958], ["Ga", 0.5, 0.0, 0.4958], ["Ga", 0.6667, 0.3333, 0.4958], ["Ga", 0.8333, 0.6667, 0.4958], ["Ga", 0.8333, 0.1667, 0.4958], ["N", 0.1667, 0.6667, 0.4819], ["N", 0.3333, 1.0, 0.4819], ["N", 0.1667, 0.1667, 0.4819], ["N", 0.3333, 0.5, 0.4819], ["N", 0.5, 0.8333, 0.4819], ["N", 0.5, 0.3333, 0.4819], ["N", 0.6667, 0.6667, 0.4819], ["N", 0.8333, 1.0, 0.4819], ["N", 0.6667, 0.1667, 0.4819], ["N", 0.8333, 0.5, 0.4819], ["N", 0.0, 0.8333, 0.4819], ["N", 1.0, 0.3333, 0.4819], ["Ga", 0.1667, 0.6667, 0.4395], ["Ga", 0.3333, 1.0, 0.4395], ["Ga", 0.1667, 0.1667, 0.4395], ["Ga", 0.3333, 0.5, 0.4395], ["Ga", 0.5, 0.8333, 0.4395], ["Ga", 0.5, 0.3333, 0.4395], ["Ga", 0.6667, 0.6667, 0.4395], ["Ga", 0.8333, 1.0, 0.4395], ["Ga", 0.6667, 0.1667, 0.4395], ["Ga", 0.8333, 0.5, 0.4395], ["Ga", 0.0, 0.8333, 0.4395], ["Ga", 1.0, 0.3333, 0.4395], ["N", 0.0, 0.5, 0.4256], ["N", 0.1667, 0.8333, 0.4256], ["N", 0.0, 0.0, 0.4256], ["N", 0.1667, 0.3333, 0.4256], ["N", 0.3333, 0.6667, 0.4256], ["N", 0.3333, 0.1667, 0.4256], ["N", 0.5, 0.5, 0.4256], ["N", 0.6667, 0.8333, 0.4256], ["N", 0.5, 0.0, 0.4256], ["N", 0.6667, 0.3333, 0.4256], ["N", 0.8333, 0.6667, 0.4256], ["N", 0.8333, 0.1667, 0.4256], ["Ga", 0.0, 0.5, 0.3831], ["Ga", 0.1667, 0.8333, 0.3831], ["Ga", 0.0, 0.0, 0.3831], ["Ga", 0.1667, 0.3333, 0.3831], ["Ga", 0.3333, 0.6667, 0.3831], ["Ga", 0.3333, 0.1667, 0.3831], ["Ga", 0.5, 0.5, 0.3831], ["Ga", 0.6667, 0.8333, 0.3831], ["Ga", 0.5, 0.0, 0.3831], ["Ga", 0.6667, 0.3333, 0.3831], ["Ga", 0.8333, 0.6667, 0.3831], ["Ga", 0.8333, 0.1667, 0.3831], ["N", 0.1667, 0.6667, 0.3693], ["N", 0.3333, 1.0, 0.3693], ["N", 0.1667, 0.1667, 0.3693], ["N", 0.3333, 0.5, 0.3693], ["N", 0.5, 0.8333, 0.3693], ["N", 0.5, 0.3333, 0.3693], ["N", 0.6667, 0.6667, 0.3693], ["N", 0.8333, 1.0, 0.3693], ["N", 0.6667, 0.1667, 0.3693], ["N", 0.8333, 0.5, 0.3693], ["N", 0.0, 0.8333, 0.3693], ["N", 1.0, 0.3333, 0.3693], ["H", 0.3333, 1.0, 0.3471], ["H", 0.1667, 0.1667, 0.3471], ["H", 0.3333, 0.5, 0.3471], ["H", 0.5, 0.8333, 0.3471], ["H", 0.6667, 0.6667, 0.3471], ["H", 0.6667, 0.1667, 0.3471], ["H", 0.8333, 0.5, 0.3471], ["H", 0.0, 0.8333, 0.3471], ["H", 1.0, 0.3333, 0.3471], ["Ga", 0.9967, 0.4969, 0.999], ["Ga", 0.1567, 0.8276, 0.9993], ["Ga", 0.0006, 0.0013, 0.0014], ["Ga", 0.1595, 0.3303, 0.0004], ["Ga", 0.327, 0.6621, 0.9996], ["Ga", 0.328, 0.1661, 0.0009], ["Ga", 0.4997, 0.4972, 0.0001], ["Ga", 0.6549, 0.8263, 0.9975], ["Ga", 0.493, 0.9935, 0.998], ["Ga", 0.6596, 0.3276, 0.0014], ["Ga", 0.8286, 0.6716, 0.0018], ["Ga", 0.8242, 0.1626, 0.0001], ["N", 0.1603, 0.6631, 0.0137], ["N", 0.3264, 0.9953, 0.0123], ["N", 0.1624, 0.1667, 0.0161], ["N", 0.3305, 0.4959, 0.0133], ["N", 0.4936, 0.8293, 0.0139], ["N", 0.4962, 0.3298, 0.0154], ["N", 0.662, 0.6667, 0.0144], ["N", 0.8272, 0.9947, 0.0121], ["N", 0.6594, 0.1605, 0.0143], ["N", 0.8298, 0.5005, 0.012], ["N", 0.997, 0.835, 0.0152], ["N", 0.9921, 0.3298, 0.0139], ["Ga", 0.1662, 0.6664, 0.056], ["Ga", 0.3328, 0.9993, 0.0554], ["Ga", 0.1666, 0.1671, 0.0572], ["Ga", 0.3333, 0.4995, 0.0558], ["Ga", 0.4995, 0.833, 0.0558], ["Ga", 0.4993, 0.333, 0.0568], ["Ga", 0.6657, 0.6672, 0.0564], ["Ga", 0.832, 0.9986, 0.0555], ["Ga", 0.6653, 0.1651, 0.0563], ["Ga", 0.8333, 0.5001, 0.0558], ["Ga", 0.0005, 0.8342, 0.0569], ["Ga", 0.9991, 0.3328, 0.0562], ["N", 0.0, 0.5, 0.0702], ["N", 0.1667, 0.8333, 0.0702], ["N", 0.0, 0.0, 0.0702], ["N", 0.1667, 0.3333, 0.0702], ["N", 0.3333, 0.6667, 0.0702], ["N", 0.3333, 0.1667, 0.0702], ["N", 0.5, 0.5, 0.0702], ["N", 0.6667, 0.8333, 0.0702], ["N", 0.5, 0.0, 0.0702], ["N", 0.6667, 0.3333, 0.0702], ["N", 0.8333, 0.6667, 0.0702], ["N", 0.8333, 0.1667, 0.0702], ["Ga", 0.0, 0.5, 0.1126], ["Ga", 0.1667, 0.8333, 0.1126], ["Ga", 0.0, 0.0, 0.1126], ["Ga", 0.1667, 0.3333, 0.1126], ["Ga", 0.3333, 0.6667, 0.1126], ["Ga", 0.3333, 0.1667, 0.1126], ["Ga", 0.5, 0.5, 0.1126], ["Ga", 0.6667, 0.8333, 0.1126], ["Ga", 0.5, 0.0, 0.1126], ["Ga", 0.6667, 0.3333, 0.1126], ["Ga", 0.8333, 0.6667, 0.1126], ["Ga", 0.8333, 0.1667, 0.1126], ["N", 0.1667, 0.6667, 0.1265], ["N", 0.3333, 1.0, 0.1265], ["N", 0.1667, 0.1667, 0.1265], ["N", 0.3333, 0.5, 0.1265], ["N", 0.5, 0.8333, 0.1265], ["N", 0.5, 0.3333, 0.1265], ["N", 0.6667, 0.6667, 0.1265], ["N", 0.8333, 1.0, 0.1265], ["N", 0.6667, 0.1667, 0.1265], ["N", 0.8333, 0.5, 0.1265], ["N", 0.0, 0.8333, 0.1265], ["N", 1.0, 0.3333, 0.1265], ["Ga", 0.1667, 0.6667, 0.169], ["Ga", 0.3333, 1.0, 0.169], ["Ga", 0.1667, 0.1667, 0.169], ["Ga", 0.3333, 0.5, 0.169], ["Ga", 0.5, 0.8333, 0.169], ["Ga", 0.5, 0.3333, 0.169], ["Ga", 0.6667, 0.6667, 0.169], ["Ga", 0.8333, 1.0, 0.169], ["Ga", 0.6667, 0.1667, 0.169], ["Ga", 0.8333, 0.5, 0.169], ["Ga", 0.0, 0.8333, 0.169], ["Ga", 1.0, 0.3333, 0.169], ["N", 0.0, 0.5, 0.1828], ["N", 0.1667, 0.8333, 0.1828], ["N", 0.0, 0.0, 0.1828], ["N", 0.1667, 0.3333, 0.1828], ["N", 0.3333, 0.6667, 0.1828], ["N", 0.3333, 0.1667, 0.1828], ["N", 0.5, 0.5, 0.1828], ["N", 0.6667, 0.8333, 0.1828], ["N", 0.5, 0.0, 0.1828], ["N", 0.6667, 0.3333, 0.1828], ["N", 0.8333, 0.6667, 0.1828], ["N", 0.8333, 0.1667, 0.1828], ["Ga", 0.0, 0.5, 0.2253], ["Ga", 0.1667, 0.8333, 0.2253], ["Ga", 0.0, 0.0, 0.2253], ["Ga", 0.1667, 0.3333, 0.2253], ["Ga", 0.3333, 0.6667, 0.2253], ["Ga", 0.3333, 0.1667, 0.2253], ["Ga", 0.5, 0.5, 0.2253], ["Ga", 0.6667, 0.8333, 0.2253], ["Ga", 0.5, 0.0, 0.2253], ["Ga", 0.6667, 0.3333, 0.2253], ["Ga", 0.8333, 0.6667, 0.2253], ["Ga", 0.8333, 0.1667, 0.2253], ["N", 0.1667, 0.6667, 0.2392], ["N", 0.3333, 1.0, 0.2392], ["N", 0.1667, 0.1667, 0.2392], ["N", 0.3333, 0.5, 0.2392], ["N", 0.5, 0.8333, 0.2392], ["N", 0.5, 0.3333, 0.2392], ["N", 0.6667, 0.6667, 0.2392], ["N", 0.8333, 1.0, 0.2392], ["N", 0.6667, 0.1667, 0.2392], ["N", 0.8333, 0.5, 0.2392], ["N", 0.0, 0.8333, 0.2392], ["N", 1.0, 0.3333, 0.2392], ["H", 0.3333, 1.0, 0.2613], ["H", 0.1667, 0.1667, 0.2613], ["H", 0.3333, 0.5, 0.2613], ["H", 0.5, 0.8333, 0.2613], ["H", 0.6667, 0.6667, 0.2613], ["H", 0.6667, 0.1667, 0.2613], ["H", 0.8333, 0.5, 0.2613], ["H", 0.0, 0.8333, 0.2613], ["H", 1.0, 0.3333, 0.2613], ["B", 0.9733, 0.732, 0.9488], ["O", 0.4312, 0.6032, 0.6789], ["Ti", 0.4602, 0.7991, 0.9395], ["O", 0.345, 0.2562, 0.8557], ["B", 0.5691, 0.7027, 0.806], ["O", 0.6475, 0.6385, 0.9029], ["O", 0.4872, 0.1722, 0.9168], ["O", 0.2248, 0.8844, 0.6486], ["N", 0.6359, 0.9608, 0.7618], ["O", 0.3773, 0.3128, 0.7442], ["O", 0.0587, 0.4301, 0.7015], ["Ti", 0.7908, 0.1414, 0.7737], ["O", 0.4592, 0.7181, 0.7976], ["Ti", 0.5237, 0.9085, 0.7991], ["N", 0.081, 0.55, 0.8161], ["O", 0.6734, 0.864, 0.6469], ["O", 0.3367, 0.1098, 0.8096], ["Ti", 0.7345, 0.7593, 0.9339], ["Ti", 0.7132, 0.4195, 0.8414], ["O", 0.1075, 0.5319, 0.9057], ["O", 0.9352, 0.6554, 0.9237], ["Ti", 0.511, 0.1644, 0.7935], ["O", 0.8118, 0.4604, 0.7037], ["N", 0.9574, 0.2248, 0.9068], ["Ti", 0.0324, 0.2012, 0.873], ["N", 0.31, 0.2058, 0.9612], ["B", 0.1583, 0.6852, 0.8301], ["O", 0.8491, 0.4931, 0.7684], ["O", 0.5945, 0.3517, 0.8083], ["O", 0.7984, 0.1463, 0.9595], ["N", 0.307, 0.4733, 0.7335], ["O", 0.3103, 0.4959, 0.9099], ["O", 0.9675, 0.2729, 0.7968], ["N", 0.6157, 0.7879, 0.9566], ["O", 0.8266, 0.5774, 0.8195], ["O", 0.4767, 0.4631, 0.6447], ["N", 0.2931, 0.9688, 0.7006], ["O", 0.5447, 0.9213, 0.6978], ["O", 0.0183, 0.1708, 0.6918], ["B", 0.3542, 0.6606, 0.6722], ["O", 0.8023, 0.9754, 0.702], ["N", 0.1461, 0.7908, 0.8143], ["O", 0.2958, 0.6991, 0.6948], ["O", 0.2399, 0.0318, 0.7495], ["Ti", 0.7815, 0.2124, 0.8801], ["O", 0.5589, 0.5709, 0.8042], ["N", 0.8796, 0.1668, 0.8525], ["O", 0.4867, 0.3902, 0.9069], ["O", 0.623, 0.2851, 0.9623], ["Ti", 0.7248, 0.5563, 0.7861], ["O", 0.6606, 0.1316, 0.8019], ["O", 0.6562, 0.3453, 0.6477], ["O", 0.1394, 0.5923, 0.7564], ["Ti", 0.3595, 0.8865, 0.6757], ["O", 0.6896, 0.8202, 0.815], ["O", 0.4125, 0.7789, 0.8993], ["N", 0.5496, 0.4823, 0.6929], ["O", 0.3967, 0.9505, 0.7859], ["Ti", 0.3882, 0.8811, 0.8686], ["O", 0.6372, 0.4778, 0.7493], ["O", 0.0181, 0.9643, 0.7073], ["Ti", 0.0822, 0.184, 0.7896], ["O", 0.2512, 0.3226, 0.8105], ["Ti", 0.7216, 0.3626, 0.7353], ["Ti", 0.1073, 0.8732, 0.7234], ["B", 0.2658, 0.3371, 0.7435], ["B", 0.4882, 0.5231, 0.6709], ["O", 0.1383, 0.2372, 0.7529], ["O", 0.3923, 0.5436, 0.8522], ["O", 0.3422, 0.7112, 0.6464], ["Ti", 0.6204, 0.1347, 0.9365], ["Ti", 0.477, 0.2349, 0.8799], ["N", 0.0748, 0.0083, 0.8079], ["Ti", 0.4138, 0.4228, 0.8308], ["Ti", 0.2687, 0.5675, 0.8767], ["O", 0.8645, 0.3953, 0.8549], ["O", 0.1281, 0.3929, 0.859], ["O", 0.329, 0.0223, 0.8682], ["O", 0.0678, 0.0218, 0.647], ["O", 0.1549, 0.354, 0.6471], ["O", 0.0462, 0.7205, 0.6996], ["N", 0.4959, 0.9719, 0.9568], ["Ti", 0.9901, 0.3698, 0.8316], ["Ti", 0.9254, 0.5763, 0.6753], ["O", 0.7971, 0.251, 0.7432], ["N", 0.8936, 0.0374, 0.7759], ["Ti", 0.0143, 0.3104, 0.6707], ["B", 0.1747, 0.191, 0.9588], ["Ti", 0.1939, 0.4825, 0.9382], ["O", 0.5328, 0.2034, 0.7557], ["O", 0.6515, 0.0638, 0.9032], ["Ti", 0.2151, 0.0693, 0.8444], ["O", 0.8647, 0.6543, 0.6496], ["N", 0.2404, 0.7102, 0.856], ["Ti", 0.8714, 0.8942, 0.7981], ["O", 0.3141, 0.2064, 0.693], ["O", 0.0018, 0.4743, 0.9586], ["Ti", 0.509, 0.5156, 0.7301], ["O", 0.0719, 0.7906, 0.76], ["O", 0.0843, 0.0653, 0.8681], ["N", 0.3113, 0.6477, 0.9588], ["N", 0.1386, 0.3015, 0.9581], ["Ti", 0.3829, 0.1559, 0.7262], ["O", 0.5486, 0.489, 0.9623], ["O", 0.8488, 0.9373, 0.9229], ["O", 0.0992, 0.7885, 0.9611], ["Ti", 0.0313, 0.6185, 0.7824], ["Ti", 0.1996, 0.5513, 0.7241], ["Ti", 0.4856, 0.3212, 0.9447], ["Ti", 0.1957, 0.9335, 0.7889], ["Ti", 0.6419, 0.8839, 0.7281], ["O", 0.522, 0.0041, 0.6494], ["Ti", 0.9448, 0.4936, 0.9228], ["O", 0.8338, 0.1676, 0.6509], ["O", 0.6133, 0.2229, 0.8611], ["O", 0.9865, 0.48, 0.6504], ["Ti", 0.9257, 0.117, 0.9386], ["Ti", 0.6795, 0.9976, 0.6675], ["O", 0.0509, 0.0581, 0.9615], ["B", 0.9488, 0.0369, 0.7008], ["O", 0.3686, 0.1668, 0.6445], ["O", 0.5841, 0.705, 0.7348], ["O", 0.7864, 0.3377, 0.9119], ["O", 0.8162, 0.7373, 0.7759], ["B", 0.5821, 0.5093, 0.8913], ["O", 0.5613, 0.2413, 0.7039], ["O", 0.8559, 0.7326, 0.9621], ["N", 0.6006, 0.4622, 0.8633], ["Ti", 0.2161, 0.0497, 0.6678], ["O", 0.5082, 0.9266, 0.84], ["Ti", 0.5161, 0.3124, 0.6721]]}, "definitions": "The barrier for holes is the channel's valence edge less the insulator's, and that for electrons is the insulator's conduction edge less the channel's. By our own rule, the glass's valence edge passes over one filled level for every 20 anions, which in oxides usually puts it 0.2 to 0.7 eV under the highest, and with nitrogen can put it further. Its conduction edge passes over up to as many empty levels that are spread over fewer than ten atoms.", "run_times": ["r²SCAN and HSE06 on the channel's crystal (4 atoms): 11 s on 16 vCPUs (Intel Xeon).", "melt, quench and vibrations of the glass with PET-MAD, 6 runs (109 atoms): 2,207 to 2,312 s each on 4 vCPUs (AMD EPYC).", "r²SCAN relaxation of the glass in the DFT code, 6 runs (109 atoms): 179 to 1,024 s each on 16 vCPUs (AMD EPYC, Intel Xeon).", "levels of the glass in the DFT code, once with HSE06 and twice with dielectric-dependent PBE0, 6 runs (109 atoms): 311 to 602 s each on 16 vCPUs (AMD EPYC, Intel Xeon).", "melt and quench of the insulator on the channel with PET-MAD, 10 runs (299 atoms): 1,542 to 3,973 s each on 16 vCPUs (AMD EPYC).", "r²SCAN relaxation of the stack in the DFT code, 10 runs (389 atoms): 421 to 903 s each on 16 vCPUs (AMD EPYC, Intel Xeon)."]}